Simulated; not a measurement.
{"formula": "Bi2O2Se", "space_group": "I4/mmm", "property": "the gap in a hybrid whose share of exact exchange follows the crystal's screening", "method": {"name": "a dielectric-dependent hybrid, starting from the crystal as relaxed in r²SCAN", "program": "dft", "run_in": "DD-r²SCANH with spin–orbit coupling", "in_general": "DD-r²SCANH is r²SCAN with a share 1/ε∞ of exact exchange at every range. Elements beyond Ni bring spin–orbit coupling, except beside some lanthanides. Zero-point motion, narrowing wide gaps by up to 1 eV, is omitted. Allowing for both, over 39 solids (Riemelmoser et al., 2026, Nat. Commun. 17, 8323) its mean error was 0.1 eV for gaps under 4.5 eV and 0.4 above. HSE06 rivals it only below 2 eV. The DFT code gives the permittivity and the levels, and our own scripts find the band edges among them.", "caveats": ["This hybrid has no fitted number, but its authors chose r²SCAN as its base by agreement with measured band gaps, and this crystal may have been among those compared."]}, "notes": ["The DFT code calculated the crystal as relaxed in r²SCAN, with no atom moved, in the dielectric-dependent hybrid DD-r²SCANH, which here is r²SCAN with 9.1% exact exchange at every range."], "structure": {"cell": {"a": 3.893, "c": 12.287}, "sites": [["Bi", "4e", 0, 0, 0.3524], ["O", "4d", 0, 0.5, 0.25], ["Se", "2a", 0, 0, 0]], "relaxed_in": "r²SCAN", "starting_structure": "a calculated one from the Materials Project"}, "values": {"band_gap_by_DD-r²SCANH_in_eV": 0.97, "excess_of_the_least_direct_gap_over_the_band_gap_by_DD-r²SCANH_in_eV": 0.82, "electronic_permittivity_by_r²SCAN": 10.96}, "notes_on_the_results": {"notes": ["That share is the inverse of the electronic permittivity, which by perturbation theory in r²SCAN is 11.0, the mean of the principal values 9.2, 11.9 and 11.9.", "Band gap in DD-r²SCANH, with spin–orbit coupling: 0.97 eV, indirect, from the zone-boundary point k = (0.5, 0, 0.5) to Γ. The least direct gap is 1.78 eV, at Γ. Without the coupling the band gap is 1.24 eV. Here k is in the reciprocal axes of the conventional cell."]}, "run_times": {"this_calculation": ["r²SCAN DFPT permittivity and Born charges with their ground state (5 atoms, 147 k-points, 1,728-point k-mesh for the field's response in a reduced basis, 4,608-point k-mesh for the sum of the electric susceptibility): 4.0 min on 16 vCPUs (AMD EPYC).", "r²SCAN-based global hybrid single point (5 atoms, 147 k-points): 27 s on 16 vCPUs (AMD EPYC).", "r²SCAN-based global hybrid single point with band energies (5 atoms, 147 k-points, bands at 4 k-points): 29 s on 16 vCPUs (AMD EPYC).", "r²SCAN-based global hybrid+SOC single point with band energies (5 atoms, 147 k-points, bands at 1 k-point): 2.6 min on 16 vCPUs (Intel Xeon).", "Together these used 2.0 vCPU-hours."]}}